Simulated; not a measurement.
{"formula": "InZr4N3", "space_group": "P6_3/mmc", "property": "relaxed structure and formation energy", "method": {"name": "r²SCAN", "program": "dft", "known_error": "On compounds other than oxides and halides in our tests, it missed measured formation enthalpies by 0.06 eV per atom and volumes by 1.6% on average. Its competing phases and elements may have used any of our builds. Put on one zero, their energies agreed within 0.13 meV per atom in nine of ten, but about one magnetic run in fifty ended in another state."}, "notes": ["A learned potential took the relaxation's first steps, and DFT finished it. No distortion of lower symmetry was looked for, except any that an order of spins or orbitals brings, so the crystal may be unstable against one.", "The hull is built from a list of measured and predicted phases of these elements, in the same method. Most of those were relaxed by a learned potential and then loosely by DFT, which in a few left the potential's cell as it was.", "In our tests the cohesive energies of 22 transition metals missed by 0.4 eV per atom on average, and a compound carries its elements' errors in proportion.", "The states at the Fermi level are averaged over about 0.1 eV.", "A label such as Zr1 counts that element's sites, in the structure's order.", "Our list of phases has no other structure of this formula, so none was compared."], "values": {"formation_energy_eV_per_atom": -1.591, "energy_above_hull_meV_per_atom": 0, "cohesive_energy_eV_per_atom": 6.53, "band_gap_eV": 0.0, "states_at_fermi_level_per_eV_per_atom": 0.25, "unenhanced_sommerfeld_coefficient_mJ_per_K2_per_mol_of_atoms": 0.6, "density_g_per_cm3": 7.36, "volume_Å3_per_atom": 14.71, "magnetic_order": "none", "dimensions_of_bonding": 3, "is_polar": false, "nearest_neighbours_Å": {"Zr–N": 2.27, "In–Zr": 3.12}, "neighbours": {"In": "6 Zr at 3.12 Å and 6 In at 3.26 Å [anticuboctahedron]", "Zr1": "3 N at 2.27 Å, 3 In at 3.12 Å and 9 Zr (3 at 3.16 and 6 at 3.26 Å)", "Zr2": "6 N (3 at 2.27 and 3 at 2.32 Å) and 12 Zr (3 at 3.16, 6 at 3.26 and 3 at 3.31 Å) [ZrN₆ octahedron]", "N1": "6 Zr at 2.32 Å", "N2": "6 Zr at 2.27 Å"}, "lowest_mixture_of_other_formulas": [{"formula": "ZrN", "space_group": "P6_3/mmc", "share_of_atoms": 0.5, "formation_energy_eV_per_atom": -1.953, "structure_is_from": "our own calculations"}, {"formula": "Zr2InN", "space_group": "P6_3/mmc", "share_of_atoms": 0.5, "formation_energy_eV_per_atom": -1.223, "structure_is_from": "the Materials Project"}], "energy_above_that_mixture_meV_per_atom": -3}, "structure": {"cell": {"a": 3.259, "c": 25.593}, "sites": [["In", "2c", "1/3", "2/3", 0.25], ["Zr", "4e", 0, 0, 0.1527], ["Zr", "4f", "1/3", "2/3", 0.0533], ["N", "2a", 0, 0, 0], ["N", "4f", "1/3", "2/3", 0.6028]], "relaxed_in": "r²SCAN", "before_relaxation": {"source": "a calculated one from the Open Quantum Materials Database", "space_group": "P6_3/mmc", "cell": {"a": 3.268, "c": 25.627}, "sites": [["In", "2c", "1/3", "2/3", 0.25], ["Zr", "4e", 0, 0, 0.153], ["Zr", "4f", "1/3", "2/3", 0.0532], ["N", "2a", 0, 0, 0], ["N", "4f", "1/3", "2/3", 0.6038]]}}, "notes_on_the_results": {"notes": ["Through its 3 N, Zr1 shares edges with 3 Zr, and corners with 9 Zr (Zr–N–Zr 92 to 180°). Through its 6 N, Zr2 shares edges with 12 Zr, and corners with 6 Zr (Zr–N–Zr 180°). That count leaves out In.", "The formation energy is relative to tetragonal In, ω-Zr (lower in r²SCAN than its usual form) and N₂ molecules.", "The ZrN in the mixture lies 16 meV per atom below a measured form, which is in space group Fm-3m (COD 1538058).", "The relaxed crystal is itself among the listed phases, one from OQMD.", "No lower state came from starting with parallel spins.", "It has no gap, as the valence and conduction bands overlap, by at least 0.47 eV."]}, "run_times": {"relaxation_and_ground_state": ["The learned potential PET-MAD, first guess at the structure, which DFT may not use (16 atoms): 12 s on 4 vCPUs (Intel Xeon).", "r²SCAN single point, 5 runs (16 atoms): from 10 s (49 k-points, spin-polarised) to 24 s (242 k-points, spin-polarised, light settings) on 4 vCPUs (AMD EPYC), summing to 93 s.", "r²SCAN relaxation (16 atoms, 288 k-points, 5 steps): 8 s on 16 vCPUs (AMD EPYC).", "r²SCAN single point with band energies, 2 runs (16 atoms, 288 k-points): 11 s (bands at 106 k-points) and 20 s (bands at 306 k-points) on 16 vCPUs (AMD EPYC).", "r²SCAN single point with band energies, 2 runs (16 atoms, 288 k-points): 18 s (bands at 8 k-points) and 20 s (bands at 18 k-points) on 4 vCPUs (AMD EPYC).", "Together these used 20 vCPU-minutes."]}}